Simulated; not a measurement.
{"formula": "KInSb", "space_group": "C2/m", "property": "spin–orbit splittings at the band edges", "method": {"name": "r²SCAN with spin–orbit coupling", "program": "dft", "known_error": "In our tests on 11 semiconductors with no atom heavier than tellurium, r²SCAN's split-off energies were typically 5% under the measured ones (in Carrier and Wei, arXiv:cond-mat/0403409), while its gaps are usually too narrow, and its spin splittings have had only one test against measurement (Sakano et al., arXiv:1205.3005)."}, "notes": ["The bands, and so the gap, were made self-consistent with spin–orbit coupling, with no atom moved.", "The crystal has an inversion, which with time reversal keeps every level twofold, so no band's spins are split.", "Coordinates of k are in the reciprocal axes of the conventional cell."], "caution": "The crystal's structure or ground state is in some doubt; see the notes after the results.", "structure": {"cell": {"a": 11.644, "b": 4.623, "c": 8.068, "beta": 100.62}, "sites": [["K", "4i", 0.1203, 0, 0.3173], ["In", "4i", 0.3842, 0, 0.0464], ["Sb", "4i", 0.1774, 0, 0.7696]], "relaxed_in": "r²SCAN+rVV10", "starting_structure": "a calculated one from the Open Quantum Materials Database"}, "values": {"r²SCAN_gap_without_the_coupling_eV": 0.44, "r²SCAN_gap_with_the_coupling_eV": 0.38, "valence_top_at": "zone-boundary point k = (1, 0, 0)", "conduction_bottom_at": "near k = (0.63, 0, −0.16)", "valence_spin_splitting_meV": 0, "valence_spin_splitting_coefficient_α_eV_Å": 0, "conduction_spin_splitting_meV": 0, "conduction_spin_splitting_coefficient_α_eV_Å": 0}, "ground_state": {"method": "r²SCAN+rVV10", "program": "dft", "energy_above_hull_meV_per_atom": 14, "magnetic_order": "none"}, "notes_on_the_results": {"notes": ["Without the coupling, neither edge is a threefold level that lies clear of the other bands, so no split-off energy is given.", "The remaining notes are on the crystal's structure and ground state.", "The crystal lies 14 meV per atom above another structure of this formula, one from Alexandria in space group C2/m too but with its atoms arranged differently.", "In r²SCAN+rVV10, a gap as narrow as this crystal's is often half the real one, or less."]}, "run_times": {"this_property": ["r²SCAN single point, 2 runs (6 atoms): 10 s (50 k-points) and 22 s (200 k-points) on 4 vCPUs (Intel Xeon).", "r²SCAN single point with band energies (6 atoms, 120 k-points, bands at 164 k-points): 12 s on 16 vCPUs (Intel Xeon).", "r²SCAN single point with band energies, 4 runs (6 atoms, 120 k-points): from 14 s (bands at 18 k-points) to 18 s (bands at 11 k-points) on 4 vCPUs (Intel Xeon), summing to 64 s.", "r²SCAN+SOC single point with band energies (6 atoms, 72 k-points, with a search for the band edges over many further k-points): 14 s on 16 vCPUs (Intel Xeon).", "Together these used 13 vCPU-minutes."]}}